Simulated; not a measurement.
{"material": "amorphous ZrO₂ on monolayer WS₂", "family": "amorphous insulators on monolayer channels", "design": {"channel": "WS2", "host": "Zr", "guest": null, "share": 0.2, "nitrogen": 0}, "what": "one periodic stack of partly crystallised ZrO₂ and monolayer WS₂, with two interfaces", "formula": "W12Zr37H8O78S24", "method": "A stack is periodic, with one perfect trigonal prismatic sheet of 12 formula units between the two faces of a film of the insulator. The film was melted and quenched alone by the learned potential PET-MAD, with every mass set to 25 u, and four hydrogens on each face, which extra anions balance (two H₂O in an oxide). Restraints kept it within 21 Å, the anions apart, and each hydrogen on an anion near its face. That potential, with D3's dispersion, laid the sheet on the film and set the stack's height. Then r²SCAN+rVV10 relaxed its atoms for up to about eight steps at Γ, and r²SCAN at one other k-point lined up the sheet and the film's middle by the potentials at their atoms. The insulator's edges are medians over 6 cells of the glass alone, which PET-MAD quenched and r²SCAN relaxed. They are from PBE0 with 1/ε∞ of exact exchange, in one snapshot of PET-MAD's zero-point and 300 K vibrations. The sheet is cut from the 2H crystal, as r²SCAN+rVV10 relaxes that. Its edges are the free sheet's in HSE06, each moved as spin–orbit coupling moves r²SCAN's. The code is our DFT code, but for the crystal, the spin–orbit shifts and the glass's ε∞, which are VASP's.", "check_against_measurements": {"summary": "This method failed its check, against 20 barriers for holes by photoemission on MoS₂ and WS₂ of one or more layers. A change of insulator was 1.31 eV off (root mean square), where 0.5 was allowed and predicting no change gives 1.28. The values were 1.0 eV off, and the worst, one each of TiO₂ and ZnO, 2.5 eV. Three changes of channel on silica were 0.95 eV off, against 0.57. Six conduction edges by internal photoemission were from 0.4 eV too low to 1.4 eV too high. These figures are from before hydrogen was tethered to the anions in the melt. The channel's gap, which the barrier for electrons subtracts, is unchecked, as are the density, the permittivity and the bonds.", "properties": {}}, "caveats": ["The barriers rest on the dipoles of the film's faces, which the potential and the assumed amount of hydrogen set, and the standard errors leave that out. The potential feels no long-range field, and nothing keeps a film unpolarised. So a stack's barriers are for the film's middle, between faces whose own can differ by 2 eV. An insulator that is grown on a sheet may meet it quite differently, and its screening of the sheet's gap isn't included.", "A stack has a gap if r²SCAN gives it over 0.3 eV at its one k-point. The others are averaged in, and the mean is unsound if they are the majority.", "By our own rule, a cell is partly crystallised if its cations' strongest Bragg peak is over half a perfect crystal's. Glassy ones have 0.15 to 0.4 of it, and some lie between.", "The hybrid's gaps of these glasses can miss those of real films by about 2 eV either way. Silica's is 9.9 eV against a measured 8.9 (Afanas'ev and Stesmans, 2000).", "The quick quench leaves defects in some films, such as molecules of water, or silicon with under four anions."], "against_photoemission": "In this design's mean, the barrier for holes is 0.22 eV below one group's measured value.", "this_stack": {"electron_barrier_ev": 1.239, "hole_barrier_ev": 2.119, "r2scan_gap_at_one_k_point_ev": 2.454}, "mean_of_all_stacks": {"electron_barrier_ev": 1.363, "hole_barrier_ev": 1.994, "percent_with_a_gap": 100.0}, "partly_crystallised": true, "strongest_bragg_peak_of_the_cations": 0.822, "closest_pair_across_without_hydrogen": {"atoms": "S–O", "angstrom": 2.9}, "hydrogens_on_no_anion": 0, "oxygens_with_two_or_more_hydrogens": 1, "quench_ps": 13.8, "structure_from_learned_potential": {"lattice_angstrom": [[10.97, 0.0, 0.0], [-5.485, 9.5, 0.0], [0.0, 0.0, 23.91]], "sites_fractional": [["W", 0.1748, 0.6801, 0.0666], ["S", 0.8406, 0.3476, 0.0008], ["S", 0.8409, 0.3466, 0.1315], ["W", 0.3417, 0.0131, 0.0665], ["S", 0.0085, 0.6803, 0.0018], ["S", 0.0075, 0.6804, 0.132], ["W", 0.1742, 0.1813, 0.0659], ["S", 0.8412, 0.8471, 0.0012], ["S", 0.8404, 0.8471, 0.1317], ["W", 0.3405, 0.5142, 0.0651], ["S", 0.0075, 0.1796, 0.0003], ["S", 0.008, 0.1805, 0.1311], ["W", 0.5071, 0.8468, 0.066], ["S", 0.1733, 0.5141, 0.0002], ["S", 0.1743, 0.5126, 0.1315], ["W", 0.5066, 0.3463, 0.0661], ["S", 0.1745, 0.013, 0.0021], ["S", 0.1737, 0.014, 0.1311], ["W", 0.6742, 0.6808, 0.0661], ["S", 0.3411, 0.3465, 0.0001], ["S", 0.3407, 0.3491, 0.1302], ["W", 0.8404, 0.0136, 0.0661], ["S", 0.5086, 0.6811, 0.0003], ["S", 0.507, 0.6797, 0.131], ["W", 0.6742, 0.1797, 0.066], ["S", 0.3402, 0.8468, 0.0008], ["S", 0.3412, 0.8474, 0.1319], ["W", 0.8413, 0.5135, 0.0665], ["S", 0.507, 0.1797, 0.0008], ["S", 0.5078, 0.1808, 0.1312], ["W", 0.0065, 0.846, 0.0666], ["S", 0.674, 0.513, 0.0016], ["S", 0.6735, 0.5135, 0.1313], ["W", 0.0075, 0.3466, 0.0658], ["S", 0.6739, 0.0131, 0.0006], ["S", 0.6738, 0.0133, 0.1315], ["Zr", 0.0295, 0.4297, 0.4468], ["Zr", 0.138, 0.7972, 0.3369], ["O", 0.7668, 0.7365, 0.462], ["Zr", 0.3425, 0.4964, 0.5148], ["O", 0.9234, 0.2034, 0.6085], ["O", 0.5011, 0.6782, 0.4792], ["O", 0.3582, 0.9947, 0.7582], ["O", 0.3537, 0.713, 0.8445], ["O", 0.9127, 0.4143, 0.6554], ["O", 0.1186, 0.588, 0.3874], ["O", 0.3176, 0.7992, 0.6344], ["Zr", 0.9541, 0.766, 0.8291], ["O", 0.781, 0.9959, 0.491], ["O", 0.0216, 0.7048, 0.6821], ["Zr", 0.894, 0.1549, 0.3305], ["O", 0.0063, 0.7767, 0.4818], ["O", 0.1355, 0.9399, 0.2865], ["Zr", 0.1925, 0.5802, 0.798], ["O", 0.4688, 0.3197, 0.6695], ["O", 0.3677, 0.4287, 0.4373], ["Zr", 0.0046, 0.0264, 0.7426], ["Zr", 0.5788, 0.5907, 0.4145], ["O", 0.0127, 0.4266, 0.7501], ["Zr", 0.1929, 0.5146, 0.3251], ["O", 0.8548, 0.6839, 0.8993], ["O", 0.2065, 0.2782, 0.6732], ["Zr", 0.6985, 0.1176, 0.4647], ["O", 0.6675, 0.3902, 0.5761], ["O", 0.3966, 0.3585, 0.5619], ["O", 0.3766, 0.0496, 0.6587], ["O", 0.6152, 0.4802, 0.4829], ["O", 0.8557, 0.8728, 0.7939], ["O", 0.7106, 0.3533, 0.737], ["Zr", 0.1611, 0.6716, 0.5711], ["O", 0.0022, 0.0624, 0.3688], ["Zr", 0.9702, 0.127, 0.5361], ["Zr", 0.2786, 0.0754, 0.8169], ["O", 0.1019, 0.3409, 0.3829], ["Zr", 0.1748, 0.1392, 0.2848], ["Zr", 0.4595, 0.9876, 0.5897], ["O", 0.1045, 0.9597, 0.8745], ["O", 0.0472, 0.6432, 0.8049], ["O", 0.6477, 0.7754, 0.3761], ["O", 0.6139, 0.1523, 0.5359], ["O", 0.1259, 0.6337, 0.2763], ["O", 0.2967, 0.1924, 0.3562], ["Zr", 0.664, 0.793, 0.534], ["O", 0.113, 0.9142, 0.7719], ["O", 0.8405, 0.8744, 0.689], ["O", 0.1127, 0.9915, 0.6734], ["O", 0.8088, 0.6217, 0.7764], ["O", 0.9478, 0.537, 0.5551], ["O", 0.156, 0.3834, 0.845], ["Zr", 0.6861, 0.6905, 0.74], ["Zr", 0.9166, 0.7913, 0.6306], ["Zr", 0.2149, 0.8708, 0.6977], ["O", 0.3893, 0.0084, 0.8629], ["Zr", 0.7499, 0.9961, 0.6537], ["O", 0.3686, 0.1058, 0.5614], ["Zr", 0.8099, 0.3171, 0.5864], ["O", 0.8486, 0.9348, 0.5885], ["O", 0.1979, 0.5314, 0.6256], ["O", 0.7574, 0.6751, 0.5695], ["O", 0.1748, 0.1918, 0.7867], ["Zr", 0.5319, 0.8631, 0.3528], ["O", 0.883, 0.3513, 0.3097], ["Zr", 0.0579, 0.3491, 0.6804], ["O", 0.179, 0.927, 0.4068], ["Zr", 0.8309, 0.5918, 0.5013], ["O", 0.8633, 0.4728, 0.443], ["O", 0.3846, 0.6588, 0.3322], ["O", 0.1288, 0.0936, 0.5665], ["O", 0.5999, 0.9111, 0.5831], ["Zr", 0.3844, 0.3818, 0.7391], ["O", 0.3055, 0.858, 0.5293], ["O", 0.5904, 0.2349, 0.4369], ["O", 0.2607, 0.3848, 0.2856], ["O", 0.2646, 0.4953, 0.7341], ["O", 0.9373, 0.7318, 0.3594], ["O", 0.4951, 0.5592, 0.6827], ["Zr", 0.4424, 0.9074, 0.8098], ["O", 0.7007, 0.0105, 0.3133], ["Zr", 0.7232, 0.3597, 0.3696], ["O", 0.7507, 0.6084, 0.6717], ["O", 0.1344, 0.3036, 0.4932], ["O", 0.5842, 0.826, 0.6962], ["O", 0.2988, 0.7458, 0.7395], ["O", 0.8332, 0.2348, 0.4039], ["O", 0.9173, 0.1385, 0.7111], ["Zr", 0.5555, 0.1693, 0.7219], ["Zr", 0.3797, 0.6627, 0.676], ["Zr", 0.1792, 0.9631, 0.5108], ["O", 0.6518, 0.4912, 0.3668], ["O", 0.009, 0.1675, 0.2664], ["Zr", 0.5744, 0.5014, 0.6154], ["O", 0.6125, 0.0562, 0.7706], ["O", 0.0917, 0.826, 0.5846], ["O", 0.6511, 0.1291, 0.648], ["O", 0.8868, 0.2758, 0.5119], ["Zr", 0.1883, 0.2183, 0.4217], ["O", 0.1919, 0.5612, 0.5063], ["O", 0.5324, 0.9718, 0.4217], ["O", 0.0505, 0.0381, 0.4702], ["Zr", 0.9416, 0.866, 0.4125], ["Zr", 0.4059, 0.0862, 0.3851], ["Zr", 0.277, 0.168, 0.6274], ["O", 0.4377, 0.2474, 0.778], ["O", 0.3291, 0.1542, 0.4624], ["O", 0.5242, 0.5492, 0.7843], ["Zr", 0.5121, 0.2755, 0.5108], ["O", 0.3609, 0.9089, 0.3381], ["O", 0.3304, 0.2044, 0.2297], ["Zr", 0.895, 0.5192, 0.73], ["O", 0.5611, 0.2043, 0.3319], ["O", 0.4926, 0.6258, 0.5815], ["H", 0.3611, 0.4308, 0.2803], ["H", 0.388, 0.1612, 0.2295], ["H", 0.1364, 0.6519, 0.2366], ["H", 0.8808, 0.3741, 0.2709], ["H", 0.1521, 0.3007, 0.8239], ["H", 0.1091, 0.3496, 0.8805], ["H", 0.1097, 0.9668, 0.9148], ["H", 0.7661, 0.6047, 0.91]]}, "structure_after_r2scan": {"lattice_angstrom": [[10.97, 0.0, 0.0], [-5.485, 9.5, 0.0], [0.0, 0.0, 23.91]], "sites_fractional": [["W", 0.1612, 0.7075, 0.0727], ["S", 0.8268, 0.3739, 0.0063], ["S", 0.8278, 0.3733, 0.1377], ["W", 0.3274, 0.0401, 0.0729], ["S", 0.9954, 0.7068, 0.007], ["S", 0.9939, 0.7069, 0.1382], ["W", 0.1602, 0.2076, 0.0719], ["S", 0.827, 0.8728, 0.0062], ["S", 0.827, 0.8739, 0.1378], ["W", 0.3274, 0.5403, 0.0719], ["S", 0.9941, 0.2071, 0.0058], ["S", 0.9934, 0.2077, 0.1369], ["W", 0.4939, 0.8737, 0.0723], ["S", 0.1611, 0.5414, 0.0064], ["S", 0.1605, 0.5396, 0.1378], ["W", 0.4932, 0.373, 0.0725], ["S", 0.1607, 0.04, 0.0072], ["S", 0.1582, 0.0395, 0.1376], ["W", 0.6605, 0.7071, 0.0722], ["S", 0.3274, 0.3736, 0.0062], ["S", 0.3267, 0.3738, 0.1378], ["W", 0.8274, 0.0401, 0.0717], ["S", 0.494, 0.7073, 0.0064], ["S", 0.4936, 0.7067, 0.1379], ["W", 0.6607, 0.2068, 0.072], ["S", 0.3272, 0.8739, 0.0068], ["S", 0.3279, 0.8736, 0.1385], ["W", 0.8277, 0.5404, 0.0723], ["S", 0.4932, 0.2062, 0.0068], ["S", 0.495, 0.2069, 0.1378], ["W", 0.9928, 0.8725, 0.0721], ["S", 0.66, 0.5396, 0.0071], ["S", 0.6604, 0.5402, 0.1379], ["W", 0.994, 0.3738, 0.0715], ["S", 0.6603, 0.0399, 0.0063], ["S", 0.6613, 0.0406, 0.1378], ["Zr", 0.0243, 0.4166, 0.4463], ["Zr", 0.1547, 0.7778, 0.3481], ["O", 0.7554, 0.7214, 0.4625], ["Zr", 0.3439, 0.4869, 0.5086], ["O", 0.9205, 0.1925, 0.6052], ["O", 0.5003, 0.6747, 0.4735], ["O", 0.3543, 0.9841, 0.7556], ["O", 0.349, 0.7012, 0.8415], ["O", 0.9075, 0.403, 0.6533], ["O", 0.1427, 0.5886, 0.3949], ["O", 0.316, 0.7896, 0.6329], ["Zr", 0.9487, 0.7552, 0.8271], ["O", 0.7846, 0.9887, 0.488], ["O", 0.0196, 0.693, 0.6783], ["Zr", 0.9162, 0.1705, 0.3214], ["O", 0.9964, 0.7657, 0.4788], ["O", 0.1525, 0.9159, 0.2914], ["Zr", 0.1865, 0.5685, 0.7953], ["O", 0.4667, 0.3082, 0.6658], ["O", 0.3533, 0.4348, 0.4237], ["Zr", 0.0015, 0.0152, 0.7397], ["Zr", 0.5776, 0.5956, 0.4069], ["O", 0.0076, 0.4137, 0.7485], ["Zr", 0.2487, 0.5179, 0.3435], ["O", 0.8477, 0.6738, 0.8979], ["O", 0.2024, 0.2651, 0.6695], ["Zr", 0.708, 0.117, 0.4631], ["O", 0.6653, 0.3825, 0.5714], ["O", 0.391, 0.3445, 0.5594], ["O", 0.373, 0.0392, 0.6553], ["O", 0.5966, 0.4674, 0.4781], ["O", 0.8514, 0.8627, 0.7909], ["O", 0.7074, 0.3413, 0.7364], ["Zr", 0.1569, 0.6583, 0.5701], ["O", 0.0122, 0.0639, 0.3622], ["Zr", 0.972, 0.1148, 0.5338], ["Zr", 0.2752, 0.0649, 0.8147], ["O", 0.0954, 0.3303, 0.3809], ["Zr", 0.1719, 0.1035, 0.2844], ["Zr", 0.4564, 0.9754, 0.5867], ["O", 0.1019, 0.9471, 0.8726], ["O", 0.0412, 0.6328, 0.8019], ["O", 0.7105, 0.8082, 0.3754], ["O", 0.615, 0.1434, 0.5334], ["O", 0.1782, 0.6241, 0.2897], ["O", 0.2947, 0.1667, 0.3551], ["Zr", 0.6613, 0.782, 0.5312], ["O", 0.1079, 0.9035, 0.7695], ["O", 0.8386, 0.8629, 0.6858], ["O", 0.1092, 0.9798, 0.6696], ["O", 0.8053, 0.6129, 0.7735], ["O", 0.9431, 0.5264, 0.5513], ["O", 0.1769, 0.3866, 0.8445], ["Zr", 0.6827, 0.6809, 0.736], ["Zr", 0.9152, 0.7803, 0.6268], ["Zr", 0.2113, 0.8616, 0.695], ["O", 0.3883, 0.0005, 0.8597], ["Zr", 0.7482, 0.9859, 0.651], ["O", 0.366, 0.0909, 0.5564], ["Zr", 0.8073, 0.3081, 0.584], ["O", 0.8473, 0.9237, 0.5855], ["O", 0.1918, 0.5218, 0.6259], ["O", 0.754, 0.6635, 0.5671], ["O", 0.1687, 0.1801, 0.7844], ["Zr", 0.5618, 0.8739, 0.3506], ["O", 0.8835, 0.3563, 0.3069], ["Zr", 0.0545, 0.3382, 0.6784], ["O", 0.2254, 0.9094, 0.4163], ["Zr", 0.8232, 0.5815, 0.497], ["O", 0.8626, 0.465, 0.4396], ["O", 0.4529, 0.6527, 0.3491], ["O", 0.1267, 0.0803, 0.5615], ["O", 0.5985, 0.9004, 0.5807], ["Zr", 0.3796, 0.3702, 0.7347], ["O", 0.3042, 0.8405, 0.528], ["O", 0.592, 0.2263, 0.4338], ["O", 0.261, 0.3759, 0.2925], ["O", 0.2596, 0.4836, 0.731], ["O", 0.9582, 0.7392, 0.3647], ["O", 0.4894, 0.548, 0.6779], ["Zr", 0.4401, 0.8968, 0.8074], ["O", 0.7206, 0.0239, 0.3095], ["Zr", 0.7256, 0.3563, 0.3657], ["O", 0.7472, 0.5961, 0.6689], ["O", 0.136, 0.2901, 0.4895], ["O", 0.5827, 0.8152, 0.6943], ["O", 0.2951, 0.735, 0.7377], ["O", 0.8365, 0.2326, 0.4007], ["O", 0.913, 0.1266, 0.7079], ["Zr", 0.5518, 0.1591, 0.7189], ["Zr", 0.3749, 0.653, 0.6749], ["Zr", 0.1776, 0.9445, 0.5034], ["O", 0.6601, 0.4949, 0.3653], ["O", 0.0144, 0.1415, 0.2597], ["Zr", 0.5711, 0.4904, 0.6118], ["O", 0.6077, 0.0444, 0.7668], ["O", 0.0899, 0.8144, 0.5806], ["O", 0.6483, 0.1192, 0.6455], ["O", 0.8898, 0.2694, 0.5099], ["Zr", 0.1861, 0.2055, 0.4172], ["O", 0.1905, 0.5439, 0.5078], ["O", 0.5496, 0.9671, 0.4194], ["O", 0.0465, 0.0217, 0.4627], ["Zr", 0.9094, 0.8592, 0.4068], ["Zr", 0.4172, 0.0773, 0.3833], ["Zr", 0.2751, 0.1569, 0.6223], ["O", 0.432, 0.2367, 0.7745], ["O", 0.3278, 0.1559, 0.4596], ["O", 0.5199, 0.5377, 0.7798], ["Zr", 0.5083, 0.2646, 0.5077], ["O", 0.3842, 0.8959, 0.3361], ["O", 0.3468, 0.2052, 0.2383], ["Zr", 0.8897, 0.5085, 0.7278], ["O", 0.5637, 0.203, 0.3275], ["O", 0.4898, 0.6121, 0.575], ["H", 0.3405, 0.391, 0.2699], ["H", 0.4301, 0.2087, 0.254], ["H", 0.21, 0.6529, 0.2519], ["H", 0.9141, 0.4112, 0.273], ["H", 0.1629, 0.2982, 0.8245], ["H", 0.2476, 0.4116, 0.8733], ["H", 0.1012, 0.9536, 0.9129], ["H", 0.7581, 0.589, 0.9022]]}, "definitions": "The barrier for holes is the channel's valence edge less the insulator's, and that for electrons is the insulator's conduction edge less the channel's. By our own rule, the glass's valence edge passes over one filled level for every 20 anions, which in oxides usually puts it 0.2 to 0.7 eV under the highest, and with nitrogen can put it further. Its conduction edge passes over up to as many empty levels that are spread over fewer than ten atoms.", "run_times": ["r²SCAN and HSE06 on the channel in our DFT code, 2 runs (3 to 12 atoms): 22 to 28 s each on 16 vCPUs (AMD EPYC, Intel Xeon).", "melt, quench and vibrations of the glass with PET-MAD, 6 runs (99 atoms): 888 to 1,535 s each on 4 vCPUs (AMD EPYC, Intel Xeon).", "r²SCAN relaxation of the glass in our DFT code, 6 runs (99 atoms): 70 to 394 s each on 16 vCPUs (AMD EPYC, Intel Xeon).", "levels of the glass in our DFT code, once with HSE06 and twice with dielectric-dependent PBE0, 6 runs (99 atoms): 195 to 486 s each on 16 vCPUs (AMD EPYC, Intel Xeon).", "melt and quench of the film with PET-MAD, 16 runs (123 atoms): 1,994 to 2,267 s each on 4 vCPUs (AMD EPYC).", "relaxation of the sheet on the film with PET-MAD and D3, 16 runs (159 atoms): 308 to 803 s each on 4 vCPUs (AMD EPYC, Intel Xeon).", "r²SCAN+rVV10 relaxation of the stack in our DFT code, 16 runs (159 atoms): 62 to 184 s each on 16 vCPUs (AMD EPYC, Intel Xeon)."]}